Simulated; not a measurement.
{"material": "amorphous SiO₂", "defect": "Se in place of Si", "method": "These results are calculated by density functional theory, in the hybrid HSE06 unless a key names another functional. The film is modelled by 6 periodic cells, with no surface, which were chosen from 12 for a low energy, a wide gap and few dangling bonds. First the learned potential PET-MAD-S 1.6 quenched them from the melt at about 80 K/ps, with springs to keep hot anions from pairing. r²SCAN then aged each by keeping whichever of over 100 local disturbances lowered it, and r²SCAN+rVV10 relaxed it to zero stress. Plain r²SCAN then relaxed its atoms once more. Each site is a random Si atom of a cell. The film only relaxes about the defect, and isn't melted or annealed with it, so an impurity that was there during growth may be bonded otherwise. Our plane-wave PAW DFT code relaxed each charge at fixed volume and spin, first in r²SCAN (500 eV) from distorted starts and from the neighbouring charges' structures, and then in HSE06 (450 eV) from the best of those, at the k-point (¼, ¼, ¼), with Γ too for the band edges. Spin–orbit coupling and zero-point motion are left out. Charged cells have Kumagai and Oba's correction, and vertical levels that of Gake et al., both in our own code, with the film's dielectric constants from perturbation theory in r²SCAN, at Γ in one to three of its cells.", "known_error": "In our tests, mostly on vacancies, H and main-group guests in oxides and nitrides, a site's thermodynamic level in HSE06 moved by 0.05 eV in VASP at the same structures (root mean square), by 0.2 in a cell four times as large, and by 0.2 with 60% more starts, which moved a mean of six sites by 0.1. Most hardly moved, and a few by 1 eV or more. Those starts moved HSE06's vertical levels by 0.4 eV, and formation energies in both HSE06 and r²SCAN by 0.2, apart from two sites in Si₃N₄. Where we compared them, HSE06's gaps of such cells lay from about 1.5 eV under measured ones (SiO₂ and AlN) to about 1 over (Nb₂O₅), so whether a level near an edge is in a real film's gap isn't settled.", "check_against_measurements": "In HSE06, eleven vertical levels in amorphous oxides were 0.9 eV from measured absorption, photoemission and detrapping energies (root mean square), which misses our bar of 0.6, though an absorption also has the attraction that these leave out. The error in a change was 1.2 eV, against 2.1 for predicting none. HSE06's thermodynamic levels in two silicate glasses failed against redox potentials in melts: under 80% of pairs were in order, and changes were worse than predicting none. A melt compensates each charge and these cells don't, and the errors follow the defect's charge, by about 1 eV for each unit.", "warnings": ["Some of these results are doubtful; see the notes after them."], "definitions": "A level is the Fermi level at which two relaxed charges are equal in energy, whatever barrier lies between them. A vertical level keeps the atoms of its first charge, and has no attraction between electron and hole. Each method's edges are its own highest filled and lowest empty levels of the same cell with nothing added. They can be tail states, and they and the film's own traps can lie on the miscoordinated atoms that a fast quench leaves. U is the level at which a charge gains an electron less that at which it loses one. It is given only at sites where every carrier is on or beside the defect, and the spin on the Se changes in both steps with no bond between anions made or broken, so its mean needn't be the difference of the mean levels. A carrier counts as spread if under about half of it lies in a sphere of 15 atoms' volume. So small a cell can't hold a shallow, hydrogen-like state. A state with no unpaired electron is spin-restricted. Each method has its own state of each charge, which is the lowest that it found, except that one with a spread carrier has to be 0.7 eV lower to count, and one with a carrier trapped elsewhere 0.5 eV. Charges that weren't tried can be lower, as the film itself can trap further carriers. A bond is any contact within 0.45 Å of the covalent radii's sum that no third atom bridges at over 80°. Formation energies have the Fermi level at the method's own valence edge, and exchange atoms with trigonal Se and Si. They leave out what the glass itself gained, where undoing the defect shows a gain. If the Se held all the change, its formal valence would be the charge plus 4. An atom's spin or share is that in its Voronoi cell.", "charges_tried": ["+2", "+1", "0", "−1"], "site": "3 of 6", "place_angstrom": [5.82, 7.87, 2.92], "bonds_of_the_Si_that_was_there_in_r2scan": "O at 1.61, O at 1.62, O at 1.63, O at 1.64 Å", "the_host_cells_atoms_by_number_of_bonds_in_r2scan": {"O": {"2": 72}, "Si": {"4": 36}}, "structure_before_relaxing_made_from_the_r2scan_host": {"lattice_angstrom": [[11.573, 0.278, -0.173], [0.278, 11.647, -0.398], [-0.173, -0.398, 12.012]], "positions_angstrom": {"O1": [11.55, 1.8, 0.83], "O2": [6.22, 11.76, 7.34], "O3": [9.06, 4.94, 7.55], "O4": [9.46, 1.67, 4.5], "O5": [2.82, 9.29, 10.07], "O6": [7.83, 0.16, 9.58], "O7": [5.97, 9.45, 3.18], "O8": [5.04, 8.09, 9.3], "O9": [9.36, 8.62, 0.98], "O10": [10.92, 0.62, 6.37], "O11": [7.13, 5.08, 9.16], "O12": [0.29, 8.32, 0.13], "O13": [6.18, 2.17, 6.28], "O14": [11.46, 4.52, 8.47], "O15": [6.84, 6.25, 6.73], "O16": [9.42, 6.23, 2.07], "O17": [9.95, 2.42, 8.13], "O18": [7.97, 3.73, 5.26], "O19": [4.25, 6.67, 6.3], "O20": [4.4, 7.66, 2.12], "O21": [3.64, 11.32, 11.55], "O22": [7.16, 9.54, 8.37], "O23": [1.06, 10.72, 11.32], "O24": [9.03, 8.34, 3.58], "O25": [0.81, 1.28, 8.5], "O26": [10.84, 4.31, 1.14], "O27": [2.21, 3.88, 9.85], "O28": [11.27, 8.5, 5.04], "O29": [9.69, 3.98, 3.41], "O30": [7.28, 8.12, 10.61], "O31": [9.84, 0.25, 11.17], "O32": [7.1, 7.46, 2.0], "O33": [9.38, 9.54, 9.69], "O34": [6.67, 11.41, 4.75], "O35": [1.03, 6.26, 1.43], "O36": [5.77, 2.05, 1.22], "O37": [2.91, 9.65, 0.79], "O38": [0.55, 5.64, 10.83], "O39": [10.62, 11.47, 8.32], "O40": [3.7, 2.53, 2.79], "O41": [3.81, 9.52, 7.5], "O42": [4.88, 0.26, 3.14], "O43": [10.87, 10.9, 0.81], "O44": [11.3, 9.16, 2.58], "O45": [2.97, 0.24, 9.46], "O46": [2.83, 4.79, 7.46], "O47": [3.2, 2.32, 7.94], "O48": [2.83, 7.27, -0.07], "O49": [8.33, 0.5, 6.56], "O50": [5.54, 6.06, 10.92], "O51": [5.14, 8.74, -0.09], "O52": [2.07, 9.24, 5.57], "O53": [10.55, 3.68, 5.95], "O54": [6.18, 2.53, 3.71], "O55": [4.28, 10.4, 4.9], "O56": [2.76, 7.27, 8.41], "O57": [4.34, 1.89, 10.96], "O58": [8.51, 7.28, 8.47], "O59": [1.81, 7.33, 3.75], "O60": [1.57, 6.69, 6.22], "O61": [5.64, 11.17, 9.85], "O62": [9.91, 10.68, 4.3], "O63": [0.06, 3.0, 11.02], "O64": [4.72, 4.18, 9.17], "O65": [2.75, 4.99, 2.92], "O66": [5.87, 7.0, 4.3], "O67": [11.7, 5.56, 3.37], "O68": [1.82, 3.33, 1.11], "O69": [5.49, 4.56, 5.28], "O70": [2.43, 0.01, 6.89], "O71": [6.23, 3.59, 11.29], "O72": [4.28, 4.17, 0.85], "Si73": [10.28, 3.91, 7.55], "Si74": [9.55, 11.15, 9.48], "Si75": [2.54, 10.13, 11.44], "Si76": [1.23, 6.99, 0.02], "Si77": [10.85, 9.31, 1.02], "Si78": [2.36, 0.97, 8.18], "Si79": [3.82, 8.29, 0.74], "Si80": [5.73, 7.65, 10.69], "Si81": [1.28, 7.89, 5.18], "Si82": [9.57, 0.42, 5.51], "Si83": [10.37, 9.19, 3.91], "Si84": [8.11, 8.6, 9.3], "Si85": [7.85, 5.89, 7.96], "Si86": [3.59, 8.6, 8.82], "Si87": [5.63, 6.13, 5.65], "Si88": [6.75, 11.07, 8.69], "Si89": [8.7, 7.67, 2.13], "Si90": [5.91, 4.7, 10.13], "Si91": [0.65, 4.19, 10.08], "Si92": [2.87, 6.34, 7.09], "Si93": [5.47, 10.8, 3.89], "Si94": [10.89, 1.11, 7.92], "Si95": [3.24, 10.19, 6.12], "Si96": [6.72, 0.65, 6.44], "Si97": [4.03, 0.35, 10.66], "Si98": [0.32, 3.05, 0.6], "Si99": [9.45, 3.27, 4.8], "Si100": [10.43, 5.05, 2.49], "Si101": [5.29, 3.13, 0.09], "Si102": [1.47, 5.98, 2.95], "Si103": [3.26, 3.78, 8.63], "Si104": [3.12, 3.77, 1.92], "Si105": [5.14, 1.8, 2.71], "Si106": [6.44, 3.27, 5.12], "Si107": [11.2, 0.36, 0.21], "Se108": [5.82, 7.87, 2.92]}}, "gap_in_hse06_ev": 7.48, "gap_in_r2scan_ev": 6.37, "levels": [{"charges": "+2/+1", "above_valence_edge_in_hse06_ev": 0.53, "below_conduction_edge_in_hse06_ev": 6.95, "above_valence_edge_in_r2scan_ev": -0.44, "notes_on_hse06": ["Here the spin changes on the atoms beside the Se, and hardly on the Se itself."]}, {"charges": "+1/0", "above_valence_edge_in_hse06_ev": 1.54, "below_conduction_edge_in_hse06_ev": 5.94, "above_valence_edge_in_r2scan_ev": 0.66, "notes_on_hse06": ["Here the spin changes on the atoms beside the Se, and hardly on the Se itself."]}, {"charges": "0/−1", "above_valence_edge_in_hse06_ev": 4.84, "below_conduction_edge_in_hse06_ev": 2.64, "above_valence_edge_in_r2scan_ev": 3.89}], "vertical_levels": [{"from_charge": "+2", "to_charge": "+1", "above_valence_edge_in_hse06_ev": 3.37, "below_conduction_edge_in_hse06_ev": 4.11}, {"from_charge": "+1", "to_charge": "0", "above_valence_edge_in_hse06_ev": 3.3, "below_conduction_edge_in_hse06_ev": 4.17}, {"from_charge": "0", "to_charge": "+1", "above_valence_edge_in_hse06_ev": 0.0, "below_conduction_edge_in_hse06_ev": 7.48, "notes_on_hse06": ["Here it lies within the valence band."]}, {"from_charge": "0", "to_charge": "−1", "above_valence_edge_in_hse06_ev": 7.33, "below_conduction_edge_in_hse06_ev": 0.15}, {"from_charge": "−1", "to_charge": "0", "above_valence_edge_in_hse06_ev": 2.0, "below_conduction_edge_in_hse06_ev": 5.48}], "states_in_hse06": [{"charge": "+2", "unpaired_electrons": 0, "lowest_of_the_charges_tried_at_fermi_levels": "below 0.53 eV", "formation_energy_in_r2scan_ev": 8.19, "correction_included_in_hse06_ev": 1.77, "bonds_of_the_added_Se": "O at 1.62, O at 1.63, O at 1.65, O at 1.66 Å", "other_minima": [{"uncorrected_energy_over_this_in_hse06_ev": 1.42, "unpaired_electrons": 2, "carriers": "some trapped elsewhere in the film"}], "unpaired_electrons_tried_in_either_method": [0, 2], "starts": {"HSE06": 2, "r²SCAN": 16}, "largest_force_ev_per_angstrom": 0.027, "relaxed_positions_of_atoms_that_moved_over_0.15_angstrom": {"O7": [6.16, 9.55, 3.13], "O16": [9.31, 6.13, 2.13], "O18": [8.01, 3.8, 5.13], "O20": [4.39, 7.74, 2.25], "O29": [9.78, 3.81, 3.32], "O51": [5.23, 8.66, 0.01], "O55": [4.28, 10.18, 4.82], "O66": [5.99, 7.14, 4.35], "O70": [2.58, 0.02, 6.8], "Si87": [5.63, 6.06, 5.78]}}, {"charge": "+1", "unpaired_electrons": 1, "carriers": "on or beside the defect", "lowest_of_the_charges_tried_at_fermi_levels": "above 0.53 eV and below 1.54 eV", "formation_energy_in_r2scan_ev": 7.75, "correction_included_in_hse06_ev": 0.46, "bonds_of_the_added_Se": "O at 1.69, O at 1.71, O at 1.71 Å", "atoms_with_most_spin": [{"atom": "O66", "spin": 0.86, "from_the_added_atom_angstrom": 2.5, "bonds": "Si at 1.67 Å"}], "unpaired_electrons_tried_in_either_method": [1], "starts": {"HSE06": 2, "r²SCAN": 21}, "largest_force_ev_per_angstrom": 0.032, "relaxed_positions_of_atoms_that_moved_over_0.15_angstrom": {"O1": [11.24, 1.84, 0.94], "O2": [6.29, 11.48, 7.27], "O3": [9.08, 4.67, 7.87], "O5": [2.67, 9.41, 10.0], "O6": [7.96, 0.03, 9.4], "O7": [5.91, 9.63, 2.83], "O8": [4.98, 8.3, 9.31], "O10": [11.03, 0.47, 6.36], "O11": [7.34, 4.94, 9.7], "O13": [6.36, 2.0, 6.39], "O14": [11.57, 4.35, 8.55], "O15": [6.8, 6.01, 7.4], "O16": [9.17, 6.19, 2.16], "O17": [10.12, 2.21, 8.17], "O19": [4.34, 6.64, 6.45], "O20": [4.27, 7.76, 1.99], "O22": [7.31, 9.35, 8.38], "O23": [1.05, 10.97, 11.38], "O25": [0.99, 1.08, 8.47], "O26": [10.69, 4.42, 1.13], "O27": [2.32, 3.8, 9.94], "O32": [6.98, 7.58, 1.89], "O36": [5.64, 2.13, 1.4], "O37": [2.84, 9.77, 0.71], "O39": [10.81, 11.28, 8.34], "O40": [3.63, 2.65, 3.06], "O42": [4.74, 0.37, 3.27], "O45": [3.28, 0.24, 9.31], "O48": [2.8, 7.39, -0.22], "O49": [8.42, 0.27, 6.52], "O50": [5.39, 6.19, 10.84], "O52": [1.98, 9.37, 5.49], "O54": [6.14, 2.58, 3.88], "O55": [4.33, 10.15, 4.83], "O57": [4.53, 1.85, 10.97], "O58": [8.72, 7.09, 8.78], "O61": [5.83, 11.11, 9.85], "O62": [10.02, 10.71, 4.15], "O63": [0.17, 2.97, 11.18], "O65": [2.65, 5.04, 3.04], "O66": [6.57, 6.88, 5.05], "O67": [11.57, 5.78, 3.29], "O68": [1.56, 3.2, 1.52], "O69": [5.54, 4.44, 5.68], "O70": [2.68, 0.1, 6.73], "O71": [6.03, 3.78, 11.63], "O72": [3.94, 4.04, 0.87], "Si73": [10.36, 3.74, 7.68], "Si75": [2.49, 10.29, 11.37], "Si78": [2.55, 0.97, 8.09], "Si79": [3.73, 8.45, 0.56], "Si84": [8.23, 8.49, 9.4], "Si85": [8.01, 5.68, 8.43], "Si87": [5.77, 5.96, 6.18], "Si88": [6.88, 10.89, 8.65], "Si90": [5.88, 4.74, 10.34], "Si91": [0.75, 4.1, 10.16], "Si94": [11.07, 0.91, 7.92], "Si96": [6.83, 0.46, 6.43], "Si97": [4.23, 0.33, 10.59], "Si98": [0.16, 3.05, 0.75], "Si101": [5.13, 3.14, 0.23], "Si104": [2.93, 3.75, 2.12], "Si105": [5.06, 1.92, 2.9], "Si106": [6.51, 3.2, 5.32], "Se108": [5.68, 7.96, 2.94]}}, {"charge": "0", "unpaired_electrons": 0, "carriers": "on or beside the defect", "lowest_of_the_charges_tried_at_fermi_levels": "above 1.54 eV and below 4.84 eV", "formation_energy_in_r2scan_ev": 8.41, "bonds_of_the_added_Se": "O at 1.73, O at 1.75, O at 1.91, O at 1.96 Å", "other_minima": [{"uncorrected_energy_over_this_in_hse06_ev": 0.17, "unpaired_electrons": 0}], "unpaired_electrons_tried_in_either_method": [0, 2], "starts": {"HSE06": 2, "r²SCAN": 24}, "largest_force_ev_per_angstrom": 0.041, "relaxed_positions_of_atoms_that_moved_over_0.15_angstrom": {"O1": [11.36, 1.83, 0.89], "O3": [9.11, 4.85, 7.72], "O5": [2.67, 9.48, 9.87], "O8": [4.97, 8.29, 9.24], "O11": [7.31, 5.03, 9.51], "O12": [0.14, 8.21, 0.15], "O15": [6.79, 6.08, 7.17], "O16": [9.28, 6.19, 2.13], "O20": [4.1, 7.98, 2.0], "O21": [3.53, 11.46, 11.38], "O23": [0.91, 10.92, 11.17], "O29": [9.83, 3.94, 3.43], "O31": [9.66, 0.29, 11.24], "O35": [1.28, 6.21, 1.33], "O37": [2.72, 9.85, 0.59], "O41": [3.76, 9.61, 7.36], "O45": [3.18, 0.32, 9.26], "O46": [2.95, 4.9, 7.48], "O47": [3.2, 2.44, 7.85], "O48": [2.73, 7.5, -0.32], "O50": [5.4, 6.2, 10.8], "O51": [5.02, 8.92, -0.2], "O55": [4.21, 10.36, 4.77], "O58": [8.61, 7.23, 8.64], "O60": [1.69, 6.72, 6.12], "O63": [0.21, 2.97, 11.1], "O66": [6.53, 7.16, 4.77], "O67": [11.67, 5.71, 3.26], "O68": [1.69, 3.21, 1.39], "O69": [5.65, 4.63, 5.3], "O70": [2.47, 0.13, 6.73], "O71": [6.11, 3.77, 11.5], "O72": [4.1, 4.08, 0.91], "Si75": [2.39, 10.31, 11.24], "Si78": [2.43, 1.05, 8.06], "Si79": [3.66, 8.52, 0.57], "Si80": [5.62, 7.79, 10.62], "Si85": [7.95, 5.8, 8.25], "Si86": [3.52, 8.74, 8.71], "Si87": [5.85, 6.16, 5.86], "Si95": [3.18, 10.26, 6.0], "Si104": [3.04, 3.7, 2.08], "Se108": [5.64, 7.66, 3.16]}}, {"charge": "−1", "unpaired_electrons": 1, "carriers": "on or beside the defect", "lowest_of_the_charges_tried_at_fermi_levels": "above 4.84 eV", "formation_energy_in_r2scan_ev": 12.3, "correction_included_in_hse06_ev": 0.3, "bonds_of_the_added_Se": "O at 1.74, O at 1.88, O at 1.91 Å", "atoms_with_most_spin": [{"atom": "Se108", "spin": 0.6}, {"atom": "O7", "spin": 0.15, "from_the_added_atom_angstrom": 1.9, "bonds": "Si at 1.61, Se at 1.88 Å"}, {"atom": "O66", "spin": 0.14, "from_the_added_atom_angstrom": 1.9, "bonds": "Si at 1.61, Se at 1.91 Å"}], "unpaired_electrons_tried_in_either_method": [1], "starts": {"HSE06": 1, "r²SCAN": 21}, "largest_force_ev_per_angstrom": 0.037, "relaxed_positions_of_atoms_that_moved_over_0.15_angstrom": {"O1": [11.22, 1.86, 0.92], "O2": [6.32, 11.37, 7.12], "O3": [9.12, 4.8, 7.77], "O4": [9.62, 1.76, 4.46], "O5": [2.51, 9.49, 9.84], "O6": [7.83, 0.02, 9.38], "O7": [5.7, 9.56, 2.74], "O8": [4.85, 8.34, 9.53], "O9": [9.14, 8.72, 1.04], "O11": [7.26, 4.77, 9.47], "O12": [-0.1, 8.27, -0.09], "O13": [6.41, 1.92, 6.31], "O14": [11.55, 4.2, 8.5], "O15": [6.82, 6.1, 7.22], "O17": [9.93, 2.2, 8.15], "O20": [3.14, 7.32, 1.82], "O21": [3.63, 11.24, 11.42], "O22": [7.16, 9.3, 8.45], "O23": [0.96, 11.01, 11.27], "O24": [9.03, 8.49, 3.66], "O25": [0.81, 1.05, 8.54], "O26": [10.79, 4.43, 1.21], "O29": [10.0, 4.26, 3.62], "O30": [7.07, 8.15, 10.81], "O32": [7.06, 7.46, 2.25], "O33": [9.28, 9.47, 9.86], "O34": [6.7, 11.24, 4.54], "O35": [1.01, 6.29, 1.14], "O36": [5.66, 2.11, 1.36], "O37": [2.61, 9.68, 0.56], "O38": [0.21, 5.57, 10.63], "O39": [10.63, 11.25, 8.3], "O40": [3.68, 2.73, 3.03], "O42": [4.68, 0.4, 3.23], "O44": [11.27, 9.04, 2.41], "O45": [3.1, 0.3, 9.36], "O47": [3.03, 2.43, 7.92], "O48": [2.43, 7.48, -0.69], "O49": [8.44, 0.24, 6.33], "O50": [5.41, 6.07, 10.71], "O51": [4.85, 8.45, 0.11], "O52": [2.03, 9.32, 5.72], "O56": [2.79, 7.38, 8.31], "O58": [8.53, 7.07, 8.92], "O59": [1.89, 7.63, 3.74], "O62": [10.2, 10.81, 3.99], "O63": [0.14, 2.96, 11.18], "O64": [4.75, 4.02, 9.21], "O66": [6.48, 6.49, 4.62], "O67": [11.9, 6.03, 3.16], "O68": [1.66, 3.15, 1.44], "O69": [5.57, 4.32, 5.75], "O70": [2.55, 0.1, 6.8], "O71": [6.09, 3.66, 11.51], "O72": [4.01, 4.06, 0.81], "Si73": [10.29, 3.71, 7.65], "Si75": [2.37, 10.23, 11.28], "Si76": [0.93, 7.01, -0.28], "Si77": [10.67, 9.3, 0.92], "Si79": [3.29, 8.19, 0.52], "Si80": [5.52, 7.66, 10.82], "Si82": [9.73, 0.42, 5.35], "Si84": [8.03, 8.47, 9.54], "Si85": [7.92, 5.69, 8.33], "Si86": [3.49, 8.74, 8.79], "Si87": [5.81, 5.91, 5.96], "Si88": [6.77, 10.86, 8.57], "Si89": [8.67, 7.75, 2.27], "Si93": [5.38, 10.77, 3.74], "Si94": [10.9, 0.91, 7.92], "Si96": [6.84, 0.37, 6.27], "Si98": [0.21, 3.07, 0.77], "Si99": [9.59, 3.35, 4.83], "Si100": [10.61, 5.32, 2.56], "Si101": [5.15, 3.11, 0.2], "Si102": [1.79, 6.45, 2.6], "Si104": [2.98, 3.81, 2.06], "Si105": [5.06, 1.92, 2.87], "Si106": [6.55, 3.14, 5.27], "Si107": [11.04, 0.45, 0.19], "Se108": [5.8, 7.8, 3.4]}}], "notes_on_the_results": {"warnings": ["HSE06 often shares a hole between two O in silica, as at five of our six sites of Al there, where spin resonance finds it on one."]}}